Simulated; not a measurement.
{"formula": "Mn(C4H4N2)2(SeCN)2", "space_group": "C2/m", "property": "Bader charges", "method": {"name": "r²SCAN+rVV10, with Bader's analysis of the density", "program": "our DFT code", "known_error": "In our tests on over 100 crystals, our DFT code's and VASP's mean charges of an element differed by 0.01 e in the median, and by about 0.3 e at most, in perchlorates, where our DFT code's match a calculation with all the electrons."}, "notes": ["Sites are numbered by element in the order of the structure's list, and are given only where an element's atoms differ by 0.05 e or more.", "A Bader charge is not an oxidation state: in a salt it's usually smaller, and in an alloy it also counts how the atoms share the space.", "Our own script averages the atoms' charges, and gives any maximum of the density on a bond between two like atoms of a non-metal or metalloid to those atoms.", "The remaining notes are on the crystal's structure and ground state.", "Without a U, the gap in r²SCAN+rVV10 of a compound with moments on an open d shell can be several times too narrow.", "r²SCAN+rVV10 can choose the wrong magnetic order, or give one to a crystal that really has none."], "structure": {"cell": {"a": 10.308, "b": 10.465, "c": 6.937, "beta": 116.27}, "sites": [["Mn", "2a", 0, 0, 0], ["C", "4i", 0.2017, 0, 0.5041], ["C", "8j", 0.1186, 0.2329, 0.839], ["C", "8j", 0.2113, 0.3257, 0.829], ["N", "4i", 0.0956, 0, 0.3402], ["N", "8j", 0.157, 0.1568, 0.01], ["H", "8j", 0.0119, 0.2187, 0.7079], ["H", "8j", 0.1785, 0.3861, 0.6883], ["Se", "4i", 0.3677, 0, 0.7403]], "relaxed_in": "r²SCAN+rVV10", "starting_structure": "a measured one from the Crystallography Open Database"}, "values": {"mean_charges_e": {"Mn": 1.54, "C": 0.59, "N": -1.38, "H": 0.11, "Se": -0.01}, "charges_of_unlike_sites_e": {"C1": 0.69, "C2": 0.57, "C3": 0.56, "N1": -1.47, "N2": -1.34}, "mean_basin_volumes_Å3": {"Mn": 10.2, "C": 10.2, "N": 15.4, "H": 6.3, "Se": 37.9}}, "ground_state": {"method": "r²SCAN+rVV10", "program": "our DFT code", "energy_above_hull_meV_per_atom": 265, "magnetic_order": "antiferromagnetic"}, "notes_on_the_results": {"notes": ["The remaining notes are on the crystal's structure and ground state.", "Its volume ends 5% smaller than in the measured structure from which it began. The calculation leaves out thermal and zero-point expansion."]}, "run_times": {"this_property": ["Our DFT code, r²SCAN+rVV10 single point with Bader charges (54 atoms, 60 k-points, spin-polarised): 76 s on 16 vCPUs (AMD EPYC)."]}}